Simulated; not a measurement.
{"step": "O2* → 2 O*", "covered_by": "CH2CHCH2*, 3 in the cell, or 2.8 a nm²", "face": "Rh(211)", "about": "Part of a network of reactions for the thermal atomic layer deposition of Rh on itself. The slab was cut from the crystal at rev-vdW-DF2's lattice (a = 3.811 Å), and is 8.4 Å thick, with its lowest 50% of atoms held. It has (111) terraces three atoms wide, between (100) steps. In rev-vdW-DF2's tests of this slab with Cl, CO and an adatom, a finer k-mesh than the energies' moved an energy of adsorption by up to 0.02 eV (1.3%), a wider cell (where the site was the same) by 0.006 eV (0.4%), and more held layers by 0.03 eV (1.7%), where the percentages are of those energies' mean size. The clean slab has no moment in rev-vdW-DF2, but r²SCAN+rVV10 has a magnetic state that is 2 meV an atom lower, which isn't used.", "method": "Plane-wave PAW DFT in our DFT code. rev-vdW-DF2 made the structures and vibrations, from starts that learned potentials proposed, and r²SCAN+rVV10, optB88-vdW and RPBE are single points on those structures. optB88-vdW is close kin to rev-vdW-DF2, so their agreement shows little. RPBE has no dispersion, so it binds large fragments too weakly, to the slab and to each other. A star marks what is adsorbed. Energies are electronic, with no zero-point energy unless they say so. PET-MAD ran with D3 dispersion. The slab is Rh72, with its lowest 36 atoms held, in a cell of 1.07 nm² by 25 Å, with a dipole correction. Its k-mesh is 2×2 shifted for structures and 3×3 for energies, which are extrapolated from a Gaussian smearing of 0.2 eV. Each energy had a search for lower electronic states. rev-vdW-DF2's also tested for a magnet, and the other methods have spin only where it found one. In a bond or a structure the slab's atoms are marked (s) and the layer's (l), and z is from the slab's highest atom under the layer alone. Atoms count as bonded within 1.22 times the sum of their covalent radii plus 0.1 Å, and hollows of different stacking aren't told apart. Wavenumbers are with the slab held still, so by the reduced mass the stretch of a bond to one of its atoms is too low, by up to about half where that atom is much the lighter. The layer is held still too, so the stretch of a heavy atom's bond to one of its light atoms can be several times too low. The layer's copies are spectators, and whatever the equation names is added to them. Every structure has that same count, which stay whole on the slab but are arranged anew, and its energy is taken against the layer alone, as its own search arranged it, which needn't be the lowest way. What is added can squeeze the spectators into the rest of a small cell, which can cost more than on a wide face at this coverage. Only a metal atom that is added, bare or in a complex, may bond to spectators, and not if one of its ligands is their like. Any other bond to one counts as another species, and so as another step. Whether such a layer would form, or last at a process's temperature, isn't tested here. Each reactant and product is at its lowest found, in a cell of its own with the whole layer. But O2* was sought by landing the free molecule, so a lower form may lie behind a barrier. A path may pass through such a form, and the values still count from the given one.", "the_layer_alone_in_rev-vdW-DF2": {"copies_by_their_bonds": {"C to 1 Rh (×3)": 3}}, "search": "The learned potential PET-MAD began 18 scans and 40 guesses with the bonds half made, tried tops in 112 further arrangements of the spectators, and refined the lowest. DFT tried 3 of its lowest paths, and a lower one may exist. Moves between sites, of the spectators too, are taken to be faster than the step.", "known_errors": ["Against 15 barriers of small molecules on Ru, Rh, Ir and NiAl, derived from measurements (three are those of functionals that match molecular beams, one of them RPBE), the mean absolute error was 0.41 eV (46% of the mean size) in rev-vdW-DF2, 0.50 (55%) in r²SCAN+rVV10, 0.35 (39%) in optB88-vdW and 0.16 (18%) in RPBE. On average rev-vdW-DF2 put the 7 from the gas 0.56 eV (77%) too low, the 5 splittings on the surface 0.29 eV (31%) too low and the 3 recombinations 0.28 eV (22%) too high. In rev-vdW-DF2, 29 differences between them of over 0.2 eV (0.87 on average) were 58% off, and 86% had the right sign. So rev-vdW-DF2 missed our pass mark (0.2 eV and 25%, with differences under 50% off and 85% right in sign). RPBE met it. Trends between faces are barely tested. No measured case had a halogen, a precursor or a large ligand, or was on Mo or a silicide.", "That check is of clean faces. Among spectators only two values were checked, water's binding among O on Ru and CO's barrier to burning among O on Rh (with 0.44 of a layer, against the measured 0.5), and the mean absolute error was 0.18 eV (20% of the mean size) in rev-vdW-DF2, 0.33 (37%) in r²SCAN+rVV10, 0.18 (21%) in optB88-vdW and 0.27 (30%) in RPBE. These are too few for a pass.", "A lower arrangement may exist. A fragment that is no step's reactant has seldom had such a start.", "Of 161 random states and tops on covered faces, a search twice as long from another seed found one lower by over 0.1 eV for 29 (18%), by 1.12 eV at most, and only a higher one for 25. It found one for 1 of the 2 that had none.", "In 14 random cases with no spin in the narrower cells, VASP's r²SCAN+rVV10 gave the saddles' heights over their two ends within 0.008 eV of this program's on average (1.0% of their mean size), and 0.04 eV at worst."], "outcome": "The top is a saddle that was converged on DFT's forces, with a negative curvature along its mode. DFT relaxations from its two sides gave the structures before and after it. Those could stop at 0.05 eV/Å, so either may be a shelf and no true minimum.", "top_above_the_reactants_eV": {"covered": {"rev-vdW-DF2": 0.27, "r²SCAN+rVV10": 0.36, "optB88-vdW": 0.24, "RPBE": 0.27, "range": "0.12 eV, 42% of their mean size (0.12 eV without RPBE)"}, "clean": {"rev-vdW-DF2": 0.23, "r²SCAN+rVV10": 0.33, "optB88-vdW": 0.2, "RPBE": 0.22}}, "top_above_the_free_molecule_eV": {"covered": {"rev-vdW-DF2": -1.66, "r²SCAN+rVV10": -1.5, "optB88-vdW": -1.76, "RPBE": -0.76, "range": "1.00 eV, 70% of their mean size (0.26 eV without RPBE)", "signs": "agree"}, "clean": {"rev-vdW-DF2": -1.99, "r²SCAN+rVV10": -1.82, "optB88-vdW": -2.04, "RPBE": -1.42}}, "top_above_the_products_eV": {"covered": {"rev-vdW-DF2": 2.33, "r²SCAN+rVV10": 2.59, "optB88-vdW": 2.35, "RPBE": 1.97, "range": "0.62 eV, 27% of their mean size (0.26 eV without RPBE)"}, "clean": {"rev-vdW-DF2": 2.68, "r²SCAN+rVV10": 2.93, "optB88-vdW": 2.66, "RPBE": 2.56}}, "reaction_energy_eV": {"covered": {"rev-vdW-DF2": -2.07, "r²SCAN+rVV10": -2.22, "optB88-vdW": -2.11, "RPBE": -1.71, "range": "0.51 eV, 25% of their mean size (0.15 eV without RPBE)", "signs": "agree"}, "clean": {"rev-vdW-DF2": -2.45, "r²SCAN+rVV10": -2.6, "optB88-vdW": -2.46, "RPBE": -2.34}}, "rise_of_the_top_from_the_clean_face_eV": {"rev-vdW-DF2": 0.32, "r²SCAN+rVV10": 0.32, "optB88-vdW": 0.28, "RPBE": 0.66, "range": "0.38 eV, 96% of their mean size (0.04 eV without RPBE)", "signs": "agree"}, "rates": {"about": "By transition-state theory, at kT/h over the highest in free energy of the top and the two sides, with no tunnelling, diffusion or count of equivalent paths. Where two fragments meet, a constant is per site, and is to be multiplied by both coverages. The adsorbate's atoms vibrate harmonically on a rigid slab, with imaginary modes and those under 50 cm⁻¹ raised to that, which understates the entropy of what is loosely bound. They leave out the layer's own vibrations and the entropy of its arrangements.", "°C": [200, 300, 400], "forward": {"rev-vdW-DF2_zero_point_change_to_the_top_eV": -0.04, "rev-vdW-DF2_prefactor_over_the_top_at_300_°C_per_s": "1.3e+13", "log10_rate_constant_per_s": {"rev-vdW-DF2": [10.6, 11.1, 11.4], "r²SCAN+rVV10": [9.6, 10.2, 10.7], "optB88-vdW": [10.9, 11.3, 11.6], "RPBE": [10.6, 11.1, 11.4], "range": [1.3, 1.1, 0.9], "range_without_RPBE": [1.3, 1.1, 0.9]}}, "backward": {"rev-vdW-DF2_zero_point_change_to_the_top_eV": -0.03, "rev-vdW-DF2_prefactor_over_the_top_at_300_°C_per_s": "1.5e+13", "log10_rate_constant_per_s": {"rev-vdW-DF2": [-11.4, -7.1, -4.0], "r²SCAN+rVV10": [-14.1, -9.3, -5.9], "optB88-vdW": [-11.6, -7.2, -4.1], "RPBE": [-7.6, -3.9, -1.3], "range": [6.5, 5.4, 4.6], "range_without_RPBE": [2.7, 2.2, 1.9]}}, "from_the_gas": {"about": "Of an ideal gas that is trapped at every collision, and then either leaves or takes this step, on 15 sites a nm². It assumes a free way to where the path begins, which may be a ready hole in the layer, so the real chance may be orders of magnitude lower.", "collisions_per_site_and_s_at_10_Pa": [14000.0, 13000.0, 12000.0], "log10_chance_per_collision_if_the_way_in_is_free": {"rev-vdW-DF2": [0.0, 0.0, 0.0], "r²SCAN+rVV10": [0.0, 0.0, 0.0], "optB88-vdW": [0.0, 0.0, 0.0], "RPBE": [0.0, 0.0, 0.0], "range": [0.0, 0.0, 0.0], "range_without_RPBE": [0.0, 0.0, 0.0]}}}, "in_rev-vdW-DF2": {"apart": {"O2*": "O to 1 Rh (×2)", "O*": "O to 2 Rh"}, "along_the_path": {"before": {"eV_against_the_top_on_the_structures_mesh": -0.17, "parting_O1–O2_Å": 1.4, "bonded": "O to 1 Rh (×2)"}, "top": {"eV_against_the_top_on_the_structures_mesh": 0.0, "parting_O1–O2_Å": 1.71, "bonded": "O to 1 Rh (×2)"}, "after": {"eV_against_the_top_on_the_structures_mesh": -0.47, "parting_O1–O2_Å": 2.95, "bonded": "O to 1 Rh (×2)"}}, "at_the_top": {"bonds_to_the_slab_Å": {"O1–Rh(s)": [1.82], "O2–Rh(s)": [1.82]}, "bader_charge_e": -0.92, "bader_charges_e": {"O1": -0.46, "O2": -0.45}, "work_function_eV": {"the_layer_alone": 4.25, "with_it": 4.66}, "wavenumbers_cm-1": "384i 65 205 261 572 594", "to_the_nearest_spectators_Å": ["O1–H(l) 2.59", "O2–H(l) 2.98", "O2–H(l) 3.13"], "structure_Å": "O1 0.00 0.00 1.75; O2 -1.34 1.06 1.75; Rh(s) 0.16 -0.56 0.02; Rh(s) -1.96 1.09 0.05; H(l) 2.28 -1.09 2.33; H(l) -3.39 3.10 2.48; H(l) -1.56 4.14 1.26"}}, "doubts": ["The barrier to getting through the layer from the gas has no estimate here, and may be what limits this step.", "Some of these results are doubtful; see the notes after them."], "notes_on_the_results": {"doubts": ["In rev-vdW-DF2 1 of 4 starts of O2* on the clean face didn't stay as they were. The lowest of those became 2 O*, 1.84 eV below the given state, which may be short-lived.", "On PET-MAD 7 of 40 starts of O2* on the clean face broke up, so it may split as it lands. Its state is only the lowest that stayed whole."]}, "run_times": ["a search for a fragment's layers with the learned potential PET-MAD (152 atoms): 5,100 s on 16 vCPUs (AMD EPYC).", "anneals by molecular dynamics, and relaxations with a learned potential, and not DFT (96 atoms): 37 s on one shared H100.", "relaxations with a learned potential, and not DFT (96 atoms): 2 s on one shared H100.", "rev-vdW-DF2 relaxation of a slab in our DFT code, 4 runs (96 atoms): 194 to 557 s each on 16 vCPUs (AMD EPYC).", "rev-vdW-DF2 single point on a slab in our DFT code, with a search for lower electronic states, 4 runs (96 to 98 atoms): 27 to 607 s each on 16 vCPUs (AMD EPYC, Intel Xeon).", "a search for a fragment's poses with the learned potential PET-MAD (74 atoms): 314 s on 16 vCPUs (Intel Xeon).", "a search for a step's saddles with the learned potential PET-MAD, 2 runs (74 to 98 atoms): 422 to 1,744 s each on 16 vCPUs (AMD EPYC, Intel Xeon).", "a search for a fragment's poses among spectators with the learned potential PET-MAD (98 atoms): 360 s on 16 vCPUs (Intel Xeon).", "rev-vdW-DF2 search for a saddle and its ends in our DFT code, with the learned potential PET-MAD choosing the steps (98 atoms): 2,879 s on 16 vCPUs (AMD EPYC).", "r²SCAN+rVV10 single point on a slab in our DFT code, with a search for lower electronic states, 2 runs (96 to 98 atoms): 261 to 517 s each on 16 vCPUs (Intel Xeon).", "optB88-vdW single point on a slab in our DFT code, with a search for lower electronic states, 2 runs (96 to 98 atoms): 82 to 161 s each on 16 vCPUs (Intel Xeon).", "RPBE single point on a slab in our DFT code, with a search for lower electronic states, 2 runs (96 to 98 atoms): 48 to 71 s each on 16 vCPUs (AMD EPYC, Intel Xeon).", "rev-vdW-DF2 force constants of an adsorbate by finite differences in our DFT code (98 atoms): 225 s on 16 vCPUs (AMD EPYC)."]}